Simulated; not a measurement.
{"formula": "Cu2CdF8", "space_group": "I422", "property": "refractive index and optical absorption", "method": {"name": "r²SCAN by independent particles, moved to HSE06's gap, without excitons, local fields, phonons or spin–orbit coupling", "program": "dft"}, "notes": ["The onsets share the error of HSE06's gap. In our one test on a compound with trivalent Cu, Ag or Au, the mixed-valent AgO, HSE06's gap was a few tenths of an eV narrower than the measured one, though it often overstates other metals' gaps between d levels.", "The remaining notes are on the crystal's structure and ground state.", "In our tests on oxides and fluorides of Cu or Ag that is beyond divalent, the gap in r²SCAN was typically 45 to 65% narrower than HSE06's, which may itself be too wide."], "caution": "Some of these results are doubtful; see the notes after them.", "values": {"refractive_index_at_long_wavelengths": 1.71, "electronic_permittivity": 2.93, "refractive_index_at_589_nm": 1.77, "refractive_index_at_589_nm_by_polarisation": {"across c": 1.71, "along c": 1.87}, "birefringence_at_long_wavelengths": 0.145, "birefringence_at_589_nm": 0.163, "abbe_number": 18, "onset_of_direct_absorption_at_1_per_μm_eV": 3.84, "onset_above_band_gap_eV": 0.13, "onset_of_direct_absorption_at_10_per_μm_eV": 4.04, "direct_absorption_at_589_nm_per_μm": 0, "efficiency_of_an_ideal_solar_cell_0.5_μm_thick_by_direct_absorption_percent": 0.2}, "structure": {"cell": {"a": 5.303, "c": 10.007}, "sites": [["Cu", "4d", 0, 0.5, 0.25], ["Cd", "2a", 0, 0, 0], ["F", "16k", 0.1624, 0.3257, 0.8722]], "relaxed_in": "r²SCAN", "starting_structure": "a calculated one, made by putting other elements into a structure from the Materials Project or the Crystallography Open Database and relaxing it with the learned potential PET-OMat"}, "ground_state": {"method": "r²SCAN", "program": "dft", "energy_above_hull_meV_per_atom": 85, "magnetic_order": "none"}, "notes_on_the_results": {"notes": ["The shift to HSE06's gap, of 2.02 eV, is probably set by d or f levels. It would then be false for the other transitions, and this spectrum far from the real one.", "Every transition is moved up by 2.02 eV, which makes the least direct gap 3.71 eV, as in HSE06. That is also its band gap.", "The transition across r²SCAN's least direct gap, at Γ, is forbidden or nearly so: its Kane energy 2|p|²/m is under 0.01 eV. The first transition at that point whose mean Kane energy is 1 eV or more lies 2.27 eV higher.", "The polarisations' onsets lie close together: their spread, from where one reaches 1 per μm to where all do, is 0.03 eV.", "Up to 11 eV, the mean ε₂, smoothed by 0.1 eV, has peaks of 1.7 at 4.2 eV, 3.0 at 5.1 eV, 5.5 at 6.6 eV and 0.82 at 9.8 eV.", "The shift exceeds the gap that it corrects, so the strength of the absorption near the edge is uncertain.", "If this gap lies between the filled and the empty d levels of Cu, HSE06 may overstate it, since in pyrite it sets such levels over 1 eV farther apart than GW does (Zhang and Jiang, 2021, Front. Chem. 9, 747972). The onsets would then be too high, and the index too low.", "In hindsight, the test on AgO probably shows no error of HSE06's."], "on_the_method": {"known_error": "In our test on pyrite, in which so large a shift was set by d levels, this method put the edge of absorption over 1 eV too high."}}, "run_times": {"this_property": ["HSE06 single point with band energies (11 atoms, 75 k-points, bands at 5 k-points): 21 s on 16 vCPUs (Intel Xeon).", "r²SCAN single point with independent-particle optics (11 atoms, 147 k-points, 89 bands, k·p interpolation between the k-points): 31 s on 4 vCPUs (Intel Xeon).", "r²SCAN single point with independent-particle optics (11 atoms, 147 k-points, 1 k-point for the optics, 16 empty bands): 13 s on 4 vCPUs (Intel Xeon).", "Together these used 8.5 vCPU-minutes."]}}